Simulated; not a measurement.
{"material": "amorphous SiO₂/largely crystalline HfO₂ with an oxide layer of 75% Pr and 25% Gd", "family": "dipole layers between amorphous silica and largely crystalline hafnia", "design": {"dopant": "Pr", "codopant": "Gd", "share": 25}, "added_cations_1e14_per_cm2": {"Gd": 1.81, "Pr": 5.44}, "method": "Learned potentials made this structure. NEP89 quenched the two films, and PET-MAD relaxed them, and then, with every mass set to 25 u, melted the middle of the stack at 5000 K, held it at 3200 K for 4.5 ps, cooled it to 1400 K in 9 ps and then to 100 K, and relaxed it. r²SCAN in VASP at 420 eV (PAW, Γ point, dipole correction) then relaxed it for up to 12 steps, towards 0.12 eV/Å. Atoms tagged 0 stayed where the potentials put them, and those tagged 2 moved as one body. A threshold shift is the vacuum step of a blank, which is the same stack with a layer of HfO₂, less this stack's. The learned potential is poor for open 4f shells, so it melted Y in place of Gd, and only the DFT relaxation tells the two apart. There Gd is trivalent, with its 4f electrons held in the core, so their levels are left out of the gap. The learned potential is poor for open 4f shells, so it melted La in place of Pr, and only the DFT relaxation tells the two apart. There Pr is trivalent, with its 4f electrons held in the core, so their levels are left out of the gap. Our DFT code has no PAW file of Eu, Gd or Yb with 4f in the core, so VASP calculated these cells. The undoped ones are our DFT code's.", "check_against_measurements": "This method missed its check: for six elements, differences between mean shifts were 0.32 V off, where 0.25 was allowed and predicting no change gives 0.44. That supports a large change's direction, and not its size. The other quantities are unchecked. Measured with Gd alone, in other stacks: about −0.35 V from a cap of unknown dose, though +0.11 V without the gate's silicon overlayer (Caraveo-Frescas et al., Applied Physics Letters, 2012). No measured shift was compared for Pr.", "limits": "There is no silicon channel, gate metal or fixed charge, and the layer was put at the interface by hand. The potentials have no explicit long-range electrostatics. PET-MAD's energies favour large dipoles more than r²SCAN's do, so it probably exaggerates differences between layers. The slab's free faces can set its gap. The melt's height is fixed by an assumed volume for each oxide, which the added thickness mostly repeats.", "note": "This is one small glass. Its step scatters from glass to glass by 0.6 to 1.2 V, depending on the layer, so only the mean of many is a prediction. A state's shares are of its weight inside VASP's PAW spheres, and another division would give other shares.", "caution": "Some of these results are doubtful; see the notes after them.", "zero_of_the_shifts": "The blank only adds HfO₂ to HfO₂, which should shift nothing, yet its vacuum step lies 0.26 ± 0.05 V from that of the stack with no layer, for an unknown cause. So the zero of these shifts is unsure by about that much, and those from the blank were mostly more negative than the measured ones.", "threshold_shift_of_all_cells_V": {"mean": -0.551, "standard_error": 0.065, "cells": 128, "mean_from_the_stack_with_no_layer": -0.287}, "r2SCAN": {"vacuum_step_hafnia_less_silica_eV": -0.946, "slab_gap_eV": 3.946, "highest_filled_state_shares": {"Si": 0.0, "O": 0.96, "Hf": 0.02, "Pr": 0.01, "Gd": 0.01}, "lowest_empty_state_shares": {"Si": 0.0, "O": 0.13, "Hf": 0.86, "Pr": 0.0, "Gd": 0.0}, "threshold_shift_V": 0.325, "largest_force_left_eV_per_angstrom": 0.077, "dopants": {"Gd": {"effective_coordination_number": 5.78, "oxygen_bond_angstrom": 2.332, "share_of_its_oxygens_on_Si": 0.83, "share_of_its_oxygens_on_Hf": 0.08}, "Pr": {"effective_coordination_number": 5.46, "oxygen_bond_angstrom": 2.426, "share_of_its_oxygens_on_Si": 0.72, "share_of_its_oxygens_on_Hf": 0.34}}, "Si_O_Si_bridges": 38, "oxygens_on_one_Si": 20, "O_O_bonds": 0}, "structure_from_the_learned_potentials": {"cell_angstrom": [10.5, 10.5, 30.0], "elements": "Si O O Si Si O O O O Si O O O Si O Si O Si O O O O Si O Si Si Si Si O O Si O O O Si Si Si Si O O O O Si O O O Si O O O O O O O O Si O O O O O O O O O Si O Si O Si O Si O O O Hf O O Hf O Hf Hf Hf O O Hf Hf O Hf O O O Hf O Hf O O O O O Hf Hf O O Hf O Hf O O O O O O Hf Hf O O Hf O O O O O Hf O Hf O O O Hf O Hf O O O Hf Hf O O Hf O O O O O O Pr Pr O O O O Pr Pr O Pr O Gd O Gd O O Pr O", "tags": "01111010111010101101110001110011001101001000010100111111110111100010000121221121212121122221121111212221221111211112212212112222221221121211212111111111111111111111", "positions_angstrom": [[6.169, 8.598, 8.71], [0.28, 0.343, 11.966], [9.794, 3.17, 9.91], [9.5, 10.147, 11.28], [8.222, 4.481, 13.607], [3.147, 6.063, 6.951], [1.774, 7.349, 11.876], [7.966, 6.501, 6.208], [5.478, 8.23, 10.123], [7.555, 9.684, 16.451], [5.298, 5.876, 11.251], [3.481, 0.656, 8.371], [3.961, 4.931, 13.448], [1.668, 5.991, 7.641], [9.534, 5.248, 14.188], [1.436, 3.488, 6.342], [8.276, 9.908, 12.313], [1.672, 0.66, 12.787], [7.749, 8.847, 8.901], [2.324, 9.674, 12.847], [4.967, 1.136, 10.421], [2.534, 7.966, 14.646], [9.06, 3.06, 6.688], [9.16, 4.525, 7.332], [2.323, 1.757, 8.558], [10.038, 4.024, 11.282], [4.154, 4.918, 11.892], [1.623, 6.203, 10.72], [2.502, 4.258, 5.329], [5.231, 5.897, 5.551], [8.694, 7.771, 9.681], [7.745, 3.232, 14.521], [0.892, 1.212, 9.08], [1.892, 6.64, 9.121], [6.138, 7.215, 11.243], [5.341, 0.728, 15.234], [6.396, 6.218, 6.695], [1.699, 8.232, 13.272], [6.425, 4.864, 7.632], [9.197, 1.808, 7.721], [6.978, 5.525, 13.722], [5.918, 7.503, 7.551], [6.14, 3.351, 7.055], [2.119, 2.193, 7.006], [5.834, 2.175, 8.125], [2.976, 2.784, 9.618], [3.899, 4.96, 5.978], [6.197, 8.072, 12.59], [10.445, 3.09, 5.747], [4.702, 3.563, 6.306], [0.178, 8.214, 13.87], [0.562, 3.329, 12.273], [0.141, 5.515, 10.843], [8.571, 4.173, 12.018], [2.79, 5.146, 11.05], [3.776, 2.242, 10.922], [2.814, 1.433, 11.886], [9.021, 0.648, 10.082], [7.493, 2.953, 6.173], [4.306, 5.968, 15.884], [7.724, 6.983, 10.773], [9.765, 8.642, 10.562], [5.339, 1.879, 14.12], [9.209, 6.753, 8.539], [0.376, 6.528, 6.72], [5.028, 0.92, 8.789], [6.172, 9.207, 17.196], [9.854, 1.72, 9.203], [5.696, 10.062, 8.289], [9.309, 6.097, 7.09], [1.32, 4.409, 7.702], [2.835, 5.287, 15.98], [7.414, 10.084, 22.854], [4.009, 8.252, 18.93], [2.16, 2.348, 24.619], [5.665, 3.72, 23.144], [2.128, 0.858, 20.798], [1.536, 1.4, 14.202], [3.916, 6.303, 24.247], [9.255, 8.694, 21.05], [2.164, 3.718, 23.146], [5.691, 9.576, 19.179], [9.164, 8.97, 23.146], [6.929, 0.596, 19.524], [5.667, 5.158, 24.67], [7.56, 2.109, 20.567], [0.421, 7.301, 20.56], [7.413, 7.558, 22.662], [0.416, 6.305, 24.247], [0.411, 7.557, 22.662], [9.164, 7.599, 24.62], [5.666, 8.64, 20.986], [2.195, 9.793, 19.263], [5.666, 10.408, 24.669], [2.068, 4.734, 19.109], [0.321, 8.594, 18.975], [9.188, 6.131, 20.973], [9.198, 3.433, 21.077], [2.161, 7.598, 24.622], [2.158, 6.13, 20.63], [2.163, 8.969, 23.148], [7.416, 6.304, 24.246], [3.909, 7.557, 22.663], [8.712, 10.38, 17.378], [0.414, 1.055, 24.244], [0.414, 10.082, 22.856], [0.499, 2.03, 20.485], [5.817, 6.058, 20.765], [0.594, 0.631, 18.856], [3.014, 2.871, 18.68], [0.41, 2.306, 22.66], [5.188, 9.785, 14.455], [7.856, 3.231, 18.92], [9.252, 4.739, 19.506], [7.471, 7.209, 20.598], [9.164, 10.408, 24.67], [3.908, 2.306, 22.66], [5.953, 4.533, 18.891], [0.416, 4.834, 22.857], [2.165, 10.407, 24.67], [4.085, 0.36, 19.357], [5.662, 2.349, 24.615], [2.144, 3.458, 21.006], [4.033, 6.995, 20.534], [2.167, 5.156, 24.671], [3.915, 1.055, 24.245], [9.161, 2.349, 24.616], [3.914, 4.833, 22.856], [5.662, 7.599, 24.618], [9.164, 3.72, 23.144], [7.566, 5.786, 18.936], [7.415, 1.056, 24.243], [3.914, 10.082, 22.856], [2.158, 9.394, 17.189], [4.096, 5.309, 19.182], [5.664, 8.97, 23.145], [3.676, 2.116, 20.392], [7.41, 2.309, 22.659], [5.64, 3.082, 20.539], [9.248, 9.887, 19.313], [9.165, 5.158, 24.67], [7.607, 8.572, 19.156], [7.415, 4.835, 22.854], [2.215, 5.861, 17.401], [4.672, 3.407, 11.509], [8.209, 8.533, 15.55], [4.16, 8.368, 16.165], [6.003, 10.401, 12.437], [2.922, 3.669, 15.78], [9.256, 0.924, 20.645], [1.54, 5.71, 15.073], [6.984, 0.576, 15.696], [8.359, 2.436, 16.601], [0.702, 7.622, 16.264], [4.273, 0.766, 16.405], [2.059, 1.572, 16.66], [6.087, 3.9, 17.047], [5.436, 4.151, 14.868], [10.484, 2.723, 16.095], [0.87, 3.748, 14.341], [2.123, 8.644, 20.94], [0.332, 3.438, 19.021], [8.459, 7.529, 13.484], [0.233, 5.964, 18.952]]}, "structure_after_r2SCAN": {"cell_angstrom": [10.5, 10.5, 30.0], "elements": "Si O O Si Si O O O O Si O O O Si O Si O Si O O O O Si O Si Si Si Si O O Si O O O Si Si Si Si O O O O Si O O O Si O O O O O O O O Si O O O O O O O O O Si O Si O Si O Si O O O Hf O O Hf O Hf Hf Hf O O Hf Hf O Hf O O O Hf O Hf O O O O O Hf Hf O O Hf O Hf O O O O O O Hf Hf O O Hf O O O O O Hf O Hf O O O Hf O Hf O O O Hf Hf O O Hf O O O O O O Pr Pr O O O O Pr Pr O Pr O Gd O Gd O O Pr O", "tags": "01111010111010101101110001110011001101001000010100111111110111100010000121221121212121122221121111212221221111211112212212112222221221121211212111111111111111111111", "positions_angstrom": [[6.169, 8.598, 8.71], [0.372, 0.276, 11.971], [9.829, 3.178, 9.883], [9.575, 10.129, 11.275], [8.436, 4.465, 13.604], [3.147, 6.063, 6.951], [1.918, 7.331, 11.812], [7.966, 6.501, 6.208], [5.548, 8.216, 10.16], [7.846, 9.497, 16.408], [5.439, 5.818, 11.22], [3.481, 0.656, 8.371], [4.117, 4.826, 13.411], [1.668, 5.991, 7.641], [9.756, 5.249, 14.147], [1.436, 3.488, 6.342], [8.365, 9.837, 12.309], [1.775, 0.596, 12.771], [7.749, 8.847, 8.901], [2.494, 9.637, 12.763], [4.989, 1.08, 10.424], [2.774, 7.842, 14.52], [9.06, 3.06, 6.688], [9.16, 4.525, 7.332], [2.323, 1.757, 8.558], [10.144, 3.987, 11.267], [4.283, 4.87, 11.852], [1.731, 6.164, 10.702], [2.502, 4.258, 5.329], [5.231, 5.897, 5.551], [8.737, 7.796, 9.663], [8.012, 3.161, 14.455], [0.892, 1.212, 9.08], [1.892, 6.64, 9.121], [6.245, 7.172, 11.251], [5.586, 0.552, 15.18], [6.396, 6.218, 6.695], [1.892, 8.187, 13.208], [6.425, 4.864, 7.632], [9.197, 1.808, 7.721], [7.181, 5.491, 13.769], [5.918, 7.503, 7.551], [6.14, 3.351, 7.055], [2.119, 2.193, 7.006], [5.834, 2.175, 8.125], [3.015, 2.768, 9.613], [3.899, 4.96, 5.978], [6.319, 7.986, 12.615], [10.445, 3.09, 5.747], [4.702, 3.563, 6.306], [0.384, 8.163, 13.832], [0.644, 3.237, 12.244], [0.267, 5.467, 10.851], [8.692, 4.194, 11.999], [2.928, 5.133, 11.004], [3.828, 2.222, 10.913], [2.862, 1.46, 11.899], [9.052, 0.653, 10.115], [7.493, 2.953, 6.173], [4.588, 5.778, 15.82], [7.826, 6.987, 10.778], [9.844, 8.659, 10.5], [5.641, 1.65, 13.994], [9.209, 6.753, 8.539], [0.376, 6.528, 6.72], [5.028, 0.92, 8.789], [6.478, 8.947, 17.117], [9.854, 1.72, 9.203], [5.696, 10.062, 8.289], [9.309, 6.097, 7.09], [1.32, 4.409, 7.702], [3.122, 5.091, 16.0], [7.884, 9.561, 22.731], [4.423, 7.841, 18.841], [2.63, 1.825, 24.497], [6.134, 3.197, 23.021], [2.581, 0.415, 20.673], [1.662, 1.258, 14.223], [4.386, 5.78, 24.124], [9.7, 8.245, 20.919], [2.634, 3.195, 23.024], [6.098, 9.13, 19.115], [9.633, 8.447, 23.024], [7.255, 0.147, 19.589], [6.136, 4.635, 24.548], [7.998, 1.67, 20.471], [0.864, 6.867, 20.435], [7.882, 7.035, 22.54], [0.886, 5.782, 24.124], [0.881, 7.034, 22.54], [9.634, 7.076, 24.497], [6.126, 8.144, 20.888], [2.659, 9.384, 19.166], [6.136, 9.885, 24.547], [2.512, 4.332, 19.045], [0.728, 8.175, 18.83], [9.638, 5.683, 20.874], [9.66, 2.968, 20.965], [2.631, 7.075, 24.499], [2.599, 5.697, 20.56], [2.633, 8.446, 23.025], [7.886, 5.782, 24.123], [4.378, 7.034, 22.541], [8.988, 10.182, 17.368], [0.884, 0.532, 24.122], [0.884, 9.56, 22.734], [0.953, 1.581, 20.373], [6.293, 5.624, 20.597], [1.05, 0.223, 18.738], [3.443, 2.452, 18.6], [0.88, 1.783, 22.538], [5.396, 9.611, 14.428], [8.242, 2.82, 18.839], [9.71, 4.296, 19.419], [7.947, 6.779, 20.456], [9.634, 9.885, 24.547], [4.377, 1.783, 22.538], [6.407, 4.155, 18.869], [0.886, 4.311, 22.734], [2.634, 9.884, 24.548], [4.526, -0.073, 19.265], [6.131, 1.827, 24.493], [2.612, 2.992, 20.916], [4.474, 6.549, 20.418], [2.637, 4.634, 24.549], [4.384, 0.533, 24.122], [9.631, 1.827, 24.493], [4.384, 4.31, 22.734], [6.132, 7.076, 24.496], [9.634, 3.197, 23.022], [8.06, 5.372, 18.831], [7.885, 0.533, 24.12], [4.383, 9.559, 22.734], [2.558, 9.084, 17.093], [4.528, 4.864, 19.141], [6.133, 8.447, 23.023], [4.133, 1.676, 20.279], [7.879, 1.786, 22.537], [6.085, 2.674, 20.506], [9.677, 9.464, 19.191], [9.635, 4.635, 24.547], [8.04, 8.166, 19.014], [7.885, 4.312, 22.732], [2.634, 5.595, 17.465], [4.786, 3.367, 11.432], [8.547, 8.373, 15.513], [4.462, 8.13, 16.044], [6.075, 10.294, 12.359], [3.174, 3.478, 15.764], [9.694, 0.492, 20.487], [1.801, 5.569, 15.157], [7.226, 0.377, 15.673], [8.548, 2.234, 16.497], [0.978, 7.486, 16.142], [4.516, 0.694, 16.328], [2.285, 1.383, 16.662], [6.458, 3.637, 16.985], [5.678, 3.984, 14.794], [10.702, 2.624, 16.127], [1.053, 3.628, 14.35], [2.556, 8.197, 20.82], [0.813, 3.008, 18.952], [8.636, 7.473, 13.433], [0.669, 5.522, 18.906]]}, "notes_on_the_results": {"known_limit": "Where our DFT code holds a lanthanide's 4f shell in the core, it uses pslibrary's PAW files with an added f projector. That projector was set by agreement with VASP, so a repeat in VASP isn't wholly independent. "}, "run_times": ["melt and quench of 2 cells with the learned potential PET-MAD, 64 runs (164 atoms): 1,934 to 5,823 s each on 4 vCPUs (AMD EPYC, Intel Xeon).", "r²SCAN relaxation in VASP, 128 runs (164 atoms): 898 to 4,539 s each on 16 vCPUs (AMD EPYC, Intel Xeon).", "HSE06 single point in VASP, 4 runs (164 atoms): 1,324 to 2,390 s each on 16 vCPUs (AMD EPYC, Intel Xeon)."]}